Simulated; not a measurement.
{"formula": "C10H13CuN3O6", "space_group": "P-1", "property": "refractive index and optical absorption", "method": {"name": "r²SCAN+rVV10 by independent particles, moved to HSE06's gap, without excitons, local fields, phonons or spin–orbit coupling", "program": "dft", "known_error": "We have no test on magnets, and in our tests on 54 other crystals with direct gaps over 1.2 eV, it missed the refractive index measured below the gap by 3% on average."}, "notes": ["In a magnet one shift for all transitions is crude, and those within an ion's own shell, which colour many such crystals, are missing. Local fields, which are strong in a molecule or a molecular ion, would lower the index most along its bonds, and can halve the birefringence, though they hardly changed a carbonate's.", "The onsets share the error of HSE06's gap. In our tests on nine magnetic oxides of copper, HSE06's gap was always wider than the measured one, by 1.4 eV on average.", "Coordinates of k are in the reciprocal axes of the conventional cell.", "The remaining notes are on the crystal's structure and ground state.", "r²SCAN binds monovalent Cu in oxides too weakly against divalent Cu and the metal, by about 0.1 eV for each Cu atom in our test against measurement. So it makes Cu₂O unstable against CuO and Cu, though the real one is stable.", "Without a U, the gap in r²SCAN+rVV10 of a compound with moments on an open d shell can be several times too narrow.", "r²SCAN+rVV10 can choose the wrong magnetic order, or give one to a crystal that really has none."], "caution": "Some of these results are doubtful; see the notes after them.", "structure": {"cell": {"a": 5.461, "b": 6.534, "c": 17.027, "alpha": 91.86, "beta": 95.13, "gamma": 106.22}, "sites": [["N", "2i", 0.1253, 0.305, 0.0524], ["N", "2i", 0.1304, 0.7723, 0.6046], ["N", "2i", 0.3841, 0.9463, 0.2124], ["H", "2i", 0.0276, 0.4598, 0.6416], ["H", "2i", 0.0345, 0.8773, 0.5844], ["H", "2i", 0.0941, 0.8366, 0.2838], ["H", "2i", 0.2352, 0.33, 0.8266], ["H", "2i", 0.2363, 0.4588, 0.4014], ["H", "2i", 0.1878, 0.7528, 0.4834], ["H", "2i", 0.249, 0.5444, 0.5389], ["H", "2i", 0.293, 0.3791, 0.1569], ["H", "2i", 0.3707, 0.3705, 0.9648], ["H", "2i", 0.3392, 0.8809, 0.0145], ["H", "2i", 0.3555, 0.2479, 0.6041], ["H", "2i", 0.3504, 0.9561, 0.8679], ["H", "2i", 0.4634, 0.3661, 0.6881], ["Cu", "2i", 0.3759, 0.9227, 0.6959], ["C", "2i", 0.0247, 0.7677, 0.0843], ["C", "2i", 0.041, 0.2497, 0.8383], ["C", "2i", 0.0552, 0.4059, 0.3637], ["C", "2i", 0.0974, 0.3399, 0.2811], ["C", "2i", 0.1421, 0.8414, 0.2235], ["C", "2i", 0.1754, 0.3097, 0.9801], ["C", "2i", 0.2665, 0.7155, 0.5406], ["C", "2i", 0.2802, 0.8684, 0.0736], ["C", "2i", 0.4491, 0.1679, 0.4465], ["C", "2i", 0.4523, 0.9572, 0.1381], ["O", "2i", 0.0867, 0.8002, 0.7575], ["O", "2i", 0.3034, 0.4298, 0.2542], ["O", "2i", 0.3121, 0.1818, 0.5002], ["O", "2i", 0.3451, 0.3798, 0.1025], ["O", "2i", 0.3241, 0.2509, 0.6598], ["O", "2i", 0.362, 0.0664, 0.3801]], "relaxed_in": "r²SCAN+rVV10", "starting_structure": "a measured one from the Crystallography Open Database"}, "values": {"refractive_index_at_long_wavelengths": 1.73, "electronic_permittivity": 3.0, "refractive_index_at_589_nm": 1.77, "refractive_index_at_589_nm_by_polarisation": {"at 14° from b": 1.52, "at 34° from a": 1.78, "at 29° from c": 1.98}, "birefringence_at_long_wavelengths": 0.407, "birefringence_at_589_nm": 0.461, "abbe_number": 25, "onset_of_direct_absorption_at_1_per_μm_eV": 3.91, "onset_above_band_gap_eV": 0.32, "onset_of_direct_absorption_at_10_per_μm_eV": 4.63, "direct_absorption_at_589_nm_per_μm": 0, "efficiency_of_an_ideal_solar_cell_0.5_μm_thick_by_direct_absorption_percent": 0.2}, "ground_state": {"method": "r²SCAN+rVV10", "program": "dft", "energy_above_hull_meV_per_atom": 239, "magnetic_order": "antiferromagnetic", "kind_of_order_is_decided_in_this_method": false}, "notes_on_the_results": {"notes": ["Every transition is moved up by 1.72 eV, which makes the least direct gap 3.60 eV, as in HSE06. That is also its band gap, to within 0.02 eV.", "The transition across r²SCAN+rVV10's least direct gap, at the zone-boundary point k = (0.5, 0, 0), is forbidden or nearly so: its Kane energy 2|p|²/m is under 0.01 eV. The first transition at that point whose mean Kane energy is 1 eV or more lies 1.29 eV higher.", "Direct absorption that is under 1 per μm, but can still matter in a thick piece, begins at the least direct gap of 3.60 eV.", "Some polarisation reaches 1 per μm at 3.60 eV, but from 3.98 to 4.21 eV none does, and only at 4.92 eV do they all. The first polarisation lies at 24° from c and the last at 10° from b, 81° apart. In between, the strongest absorption falls back to 0.05 per μm, at 4.17 eV.", "Up to 11 eV, the mean ε₂, smoothed by 0.1 eV, has peaks of 4.5 at 5.1 eV, 1.6 at 6.2 eV, 1.5 at 7.6 eV and 1.7 at 8.6 eV.", "A weaker band lies below the main absorption, and the onset at 1 per μm may be either's.", "The remaining notes are on the crystal's structure and ground state.", "The magnetic order is undecided, since the lowest states are too close to rank with confidence."]}, "run_times": {"this_property": ["HSE06 single point with band energies (66 atoms, 16 k-points, bands at 4 k-points, spin-polarised): 62 s on 32 vCPUs (AMD EPYC).", "r²SCAN+rVV10 single point with independent-particle optics (66 atoms, 70 k-points, 271 bands, k·p interpolation between the k-points, spin-polarised): 3.0 min on 16 vCPUs (AMD EPYC).", "r²SCAN+rVV10 single point with independent-particle optics (66 atoms, 70 k-points, 1 k-point for the optics, 83 empty bands, spin-polarised): 2.8 min on 16 vCPUs (AMD EPYC).", "Together these used 2.1 vCPU-hours."]}}